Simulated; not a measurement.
{"formula": "Mg7Al", "space_group": "P-6m2", "property": "Bader charges", "method": {"name": "r²SCAN, with Bader's analysis of the density", "program": "our DFT code", "known_error": "In our tests on over 100 crystals, our DFT code's and VASP's mean charges of an element differed by 0.01 e in the median, and by about 0.3 e at most, in perchlorates, where our DFT code's match a calculation with all the electrons."}, "notes": ["A Bader charge is not an oxidation state: in a salt it's usually smaller, and in an alloy it also counts how the atoms share the space.", "Our own script averages the atoms' charges, and gives any maximum of the density on a bond between two like atoms of a non-metal or metalloid to those atoms.", "Electrons between the atoms, as in an electride, count as an atom's unless the density has a maximum there."], "caution": "Some of these results are doubtful; see the notes after them.", "values": {"mean_charges_e": {"Mg": null, "Al": -3.38}, "mean_basin_volumes_Å3": {"Mg": 12.1, "Al": 53.3}, "electrons_outside_the_atoms_per_formula_unit": null}, "structure": {"cell": {"a": 6.275, "c": 5.063}, "sites": [["Mg", "1a", 0, 0, 0], ["Mg", "3j", 0.4977, 0.5023, 0], ["Mg", "3k", 0.8337, 0.1663, 0.5], ["Al", "1d", "1/3", "2/3", 0.5]], "relaxed_in": "r²SCAN", "starting_structure": "a calculated one from the Materials Project"}, "ground_state": {"method": "r²SCAN", "program": "our DFT code", "energy_above_hull_meV_per_atom": 21, "magnetic_order": "none"}, "notes_on_the_results": {"notes": ["The density has maxima away from the nuclei, whose 3.58 electrons per formula unit belong to no atom.", "Some are so faint that a small change of the density could remove them. Mg has +0.99 e with them and about +0.61 without, so its charge is not settled.", "The basins leave out 20% of the cell, where the density is under 0.001 electrons per bohr³ or belongs to no atom."]}, "run_times": {"this_property": ["Our DFT code, r²SCAN single point with Bader charges (8 atoms, 640 k-points): 15 s on 4 vCPUs (AMD EPYC)."]}}